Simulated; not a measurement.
{"formula": "La2Zn6Ga3", "space_group": "P-62m", "property": "electric field gradients and quadrupole couplings", "method": {"name": "r²SCAN", "program": "dft", "known_error": "In our tests on 74 crystals, 83 quadrupole couplings of various elements lay typically 10% from the measured ones, and within 25% four times in five, though small ones can be far off."}, "notes": ["The gradients are for atoms at rest. Vzz is the tensor's principal value of largest size. A coupling is the size of eQVzz/h, for the isotope's tabulated quadrupole moment Q (Stone, IAEA, INDC(NDS)-0833, 2021). A site's number counts its element's sites in the structure's order."], "caution": "Some of these results are doubtful; see the notes after them.", "structure": {"cell": {"a": 7.689, "c": 4.197}, "sites": [["La", "2c", "1/3", "2/3", 0], ["Zn", "3f", 0.1886, 0, 0], ["Zn", "3g", 0.7066, 0, 0.5], ["Ga", "3g", 0.3687, 0, 0.5]], "relaxed_in": "r²SCAN", "starting_structure": "a calculated one from the Alexandria database"}, "values": {"sites": {"La": {"Vzz_1e21_V_per_m2": -2.38, "asymmetry": 0.0, "isotope": "139La", "quadrupole_coupling_size_MHz": 11.9, "highest_NQR_line_MHz": 2.54}, "Zn1": {"Vzz_1e21_V_per_m2": -3.37, "asymmetry": 0.73, "isotope": "67Zn", "quadrupole_coupling_size_MHz": 9.94, "highest_NQR_line_MHz": 2.75}, "Zn2": {"Vzz_1e21_V_per_m2": -4.61, "asymmetry": 0.62, "isotope": "67Zn", "quadrupole_coupling_size_MHz": 13.6, "highest_NQR_line_MHz": 3.83}, "Ga": {"Vzz_1e21_V_per_m2": -2.15, "asymmetry": 0.64, "Vzz_axis": "along c", "isotope": "69Ga", "quadrupole_coupling_size_MHz": 8.91, "highest_NQR_line_MHz": 4.75}}}, "ground_state": {"method": "r²SCAN", "program": "dft", "energy_above_hull_meV_per_atom": 73, "magnetic_order": "none"}, "notes_on_the_results": {"notes": ["By Löwdin's projections, Ga's p orbital along the axis of Vzz holds 1.05 electrons, and the two across it 1.05 each on average. These counts move charge from anions to cations, so they compare only between sites with like neighbours, and to about 0.03 electron. In our tests an imbalance of under 0.2 electron followed the gradient poorly.", "At La, Zn1 and Zn2, a coarser mesh of k-points may change the gradient by up to a quarter, or by 0.04 × 10²¹ V/m² where it is small."]}, "run_times": {"this_property": ["r²SCAN single point with electric field gradients (11 atoms, 1,215 k-points): 23 s on 16 vCPUs (AMD EPYC).", "r²SCAN single point with electric field gradients (11 atoms, 588 k-points): 59 s on 4 vCPUs (Intel Xeon).", "r²SCAN single point (11 atoms, 588 k-points): 49 s on 4 vCPUs (Intel Xeon).", "Together these used 13 vCPU-minutes."]}}